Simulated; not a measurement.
{"formula": "Rb2SeF6", "space_group": "P-3m1", "property": "elastic stiffness", "method": {"name": "r²SCAN, from the stresses under strains of about 1% with the atoms relaxed, at 0 K", "program": "dft", "known_error": "In our tests of r²SCAN on semiconductors and insulators without moments, the bulk modulus was typically 6% from the measured one (167 crystals), and the shear modulus 4%, mostly too high (57)."}, "notes": ["The constants are the independent ones, in Voigt's notation, with x along a and y in the plane of a and b.", "The first three moduli are a polycrystal's, as Hill's means of Reuss's and Voigt's bounds, and they give the sound speeds and the Debye temperature. The hydrostatic bulk modulus is a single crystal's, in the limit of zero pressure. The minimum conductivity is Cahill's estimate of what vibrations alone would carry in the same solid fully disordered, at high temperature, and isn't the crystal's.", "An elastically stable crystal can still have unstable vibrations.", "The remaining notes are on the crystal's structure and ground state.", "The gap of a halide in r²SCAN is typically 25 to 35% too narrow, by our tests."], "values": {"bulk_modulus_GPa": 28.4, "shear_modulus_GPa": 14.8, "young_modulus_GPa": 37.7, "poisson_ratio": 0.28, "elastically_stable": true, "elastic_constants_GPa": {"C11": 53.6, "C12": 20.5, "C13": 17.4, "C33": 40.9, "C44": 13.9, "C14": -2.9}, "density_g_per_cm3": 4.06, "hydrostatic_bulk_modulus_GPa": 28.1, "bulk_modulus_bounds_GPa": [28.1, 28.7], "shear_modulus_bounds_GPa": [14.4, 15.1], "universal_anisotropy_index": 0.24, "bulk_over_shear_modulus": 1.92, "young_moduli_along_x_y_z_GPa": [41.5, 41.5, 32.7], "linear_compressibilities_along_x_y_z_per_TPa": [9.69, 9.69, 16.2], "longitudinal_sound_speed_km_per_s": 3.44, "transverse_sound_speed_km_per_s": 1.91, "mean_sound_speed_km_per_s": 2.12, "debye_temperature_K": 248, "minimum_lattice_thermal_conductivity_W_per_m_K": 0.62}, "structure": {"cell": {"a": 5.983, "c": 4.801}, "sites": [["Rb", "2d", "1/3", "2/3", 0.2931], ["Se", "1a", 0, 0, 0], ["F", "6i", 0.1573, 0.8427, 0.7773]], "relaxed_in": "r²SCAN", "starting_structure": "a calculated one, made by putting other elements into a structure from the Materials Project or the Crystallography Open Database and relaxing it with the learned potential PET-OMat"}, "ground_state": {"method": "r²SCAN", "program": "dft", "energy_above_hull_meV_per_atom": 0, "magnetic_order": "none"}, "run_times": {"this_property": ["r²SCAN relaxation in a fixed cell for the elastic constants, 4 runs (9 atoms, 150 k-points, 4 steps): 9 to 15 s each on 16 vCPUs (Intel Xeon), summing to 48 s.", "r²SCAN relaxation in a fixed cell for the elastic constants (9 atoms, 150 k-points, 1 step): 9 s on 4 vCPUs (Intel Xeon).", "Together these used 13 vCPU-minutes."]}}